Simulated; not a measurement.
{"conductor": "Rh (fcc)", "boundary": "Σ5 (210)[001] symmetric tilt boundary", "disorientation_deg": 36.9, "guest": "Al", "series": ["The resistance that guests add to the Σ5 (210)[001] symmetric tilt boundary of Rh (fcc)", "The resistance that Al adds to conductors' grain boundaries"], "method": "Landauer transmission at zero bias between two semi-infinite perfect crystals, from plane-wave PAW DFT in our DFT code, in r²SCAN, PBEsol and LAK (the meta-GGA of Lebeda, Aschebrock and Kümmel), all on one structure. The junction's potential comes from a slab of 59 atoms, with about 15 Å or more of each crystal, k-points that span 38 Å or more, a Gaussian smearing of 0.1 eV and no search for lower electronic states. Each crystal's potential comes from a bulk run of its own. The plane waves fade out smoothly around 450 eV in r²SCAN, 360 eV in PBEsol and 570 eV in LAK. The conductance per area, G, is averaged over the electrons' energies at 300 K, with the atoms at rest, and is summed over 936 inequivalent k-points in r²SCAN, which the program refined. With G₁ and G₂ the perfect crystals' ballistic conductances, the specific resistance is 1/G − (1/G₁ + 1/G₂)/2, a formula that takes the arriving electrons' directions to be randomised. 1 fΩ m² is 10⁻¹⁵ Ω m². Those sizes and methods are of the cell with 6.19 guests per nm². The clean boundary has the same cutoffs, in its own repeat.", "structure_found_by": "The clean boundary is flat, ordered and at 0 K. 1,798 trials on interatomic potentials, ranked by the learned potential PET-MAD, proposed its forms. r²SCAN relaxed the best in a periodic bicrystal, whose boundaries are about 13 Å apart, and this is the lowest that ended soundly, or the simplest that ties with it. It was then set between two perfect crystals at r²SCAN's lattice, which were held at the offset of that bicrystal's grains, and r²SCAN relaxed the 20 Å between them again, in a slab with about 7 Å or more of each. At 1.24 guests per nm², a learned potential proposed the guest's sites, r²SCAN relaxed 8 of them, and the lowest sound one was taken. Each denser cell starts from that site in a smaller repeat, with no new search, so it needn't be the lowest form at its coverage, and whether it would form wasn't calculated. Every cell was relaxed as a bicrystal with guests at one of its two boundaries, whose grains could part and slide, and then between perfect crystals as the clean one was. The guests are an ordered array, and not a random one. The dilute guest had no moment over 0.1 μB, so no cell has spin.", "tests": "On 15 ordered grain boundaries in 11 conductors, 25 Å of each crystal in the slab changed the resistance by at most 0.5%. Relaxing a region about 10 Å thicker around each of those boundaries changed its resistance by at most 2%. As a second code, SIESTA with TBtrans repeated 200 of our smaller ordered boundaries in PBEsol, on the same structures and by the same formula. Of those, 95 had a guest, and 183 were drawn at random. It gave no result on 2 more. Our DFT code's whole resistance differed from SIESTA's by a median 1.3%, and by at most 20%. In seven null tests, in which the guest was the host's own atom in a shaken supercell, the resistance came within 1.5% of the clean boundary's, and our margin for a real change is twice that. Without the refined run, what the guests add in the main method moved by a median 0.2% of the clean boundary's resistance, and by at most 3%, in 51 cells of 19 cases. A null test at copper's coherent twin was then 3.6% off, so without that run the margin is 7% at a boundary that reflects under a tenth.", "lab_check": "We found no usable measurement of what a known amount of an impurity adds to a boundary's resistance. On elemental metals' clean boundaries this method missed its lab check, as in earlier studies, since real polycrystals resisted up to several times as much.", "the_dilute_site": {"about": "In r²SCAN, PBEsol and RPBE, on r²SCAN's structures, scaled to each method's lattice, at a fixed length and at 0 K. A negative energy favours the boundary over the guest's lowest site in the bulk. In 20 tests, twice the area moved such an energy by about 0.04 eV on average (3 to 6% of the mean size), and by 0.2 eV at most. The lab check above isn't of these energies.", "sort": "in place of Rh", "distance_from_the_boundary's_plane_A": 1.27, "segregation_energy_eV": {"r²SCAN": -0.28, "PBEsol": -0.35, "RPBE": -0.28}}, "by_coverage": [{"guests_per_nm2": 1.24, "guests'_spacing_along_their_rows_and_between_those_A": [8.5, 9.5], "doubts": ["Some of these results are doubtful; see the notes after them."], "results": {"r²SCAN": {"specific_resistance_fOhm_m2": 0.383, "conductance_per_fOhm_m2": 1.238, "perfect_crystal's_ballistic_conductance_per_fOhm_m2": 2.36, "percent_of_channels_reflected": 47.5, "program's_estimate_of_the_k_sum's_error_in_the_conductance_percent": 0.7}, "PBEsol": {"specific_resistance_fOhm_m2": 0.391, "conductance_per_fOhm_m2": 1.222, "perfect_crystal's_ballistic_conductance_per_fOhm_m2": 2.34, "percent_of_channels_reflected": 47.8, "program's_estimate_of_the_k_sum's_error_in_the_conductance_percent": 0.8}, "LAK": {"specific_resistance_fOhm_m2": 0.374, "conductance_per_fOhm_m2": 1.257, "perfect_crystal's_ballistic_conductance_per_fOhm_m2": 2.37, "percent_of_channels_reflected": 47.0, "program's_estimate_of_the_k_sum's_error_in_the_conductance_percent": 0.7}}, "clean_boundary's_specific_resistance_fOhm_m2": {"r²SCAN": 0.309, "PBEsol": 0.317, "LAK": 0.302}, "added_resistance_fOhm_m2": {"r²SCAN": 0.074, "PBEsol": 0.074, "LAK": 0.072}, "added_as_percent_of_the_clean": {"r²SCAN": 24, "PBEsol": 23, "LAK": 24}, "agreement": "All 3 methods with a value have it raise the resistance, by 23% to 24%.", "in_r²SCAN": {"guest's_neighbours_within_1.25_times_its_shortest_bonds_A": {"Rh": [2.36, 2.52, 2.55, 2.55, 2.62, 2.62, 2.66, 2.72, 2.88, 2.88]}, "widening_over_the_clean_boundary_A": -0.02, "grains'_slide_from_the_start_A": 0.02, "largest_change_in_a_distance_under_3.5_A_from_the_start_A": 0.02, "guest's_Bader_charge_e": 2.07}, "notes_on_the_results": {"doubts": ["In r²SCAN and PBEsol and LAK this cell or the clean one lacks the second, refined self-consistent run, so their difference is less sure.", "In the transmission's longer slab r²SCAN leaves a force of 0.10 eV/Å on a relaxed atom."]}}, {"guests_per_nm2": 3.1, "guests'_spacing_along_their_rows_and_between_those_A": [4.7, 6.9], "doubts": ["Some of these results are doubtful; see the notes after them."], "results": {"r²SCAN": {"specific_resistance_fOhm_m2": 0.525, "conductance_per_fOhm_m2": 1.053, "perfect_crystal's_ballistic_conductance_per_fOhm_m2": 2.36, "percent_of_channels_reflected": 55.3, "program's_estimate_of_the_k_sum's_error_in_the_conductance_percent": 0.8}, "PBEsol": {"specific_resistance_fOhm_m2": 0.534, "conductance_per_fOhm_m2": 1.04, "perfect_crystal's_ballistic_conductance_per_fOhm_m2": 2.34, "percent_of_channels_reflected": 55.6, "program's_estimate_of_the_k_sum's_error_in_the_conductance_percent": 0.8}, "LAK": {"specific_resistance_fOhm_m2": 0.509, "conductance_per_fOhm_m2": 1.074, "perfect_crystal's_ballistic_conductance_per_fOhm_m2": 2.37, "percent_of_channels_reflected": 54.7, "program's_estimate_of_the_k_sum's_error_in_the_conductance_percent": 0.9}}, "clean_boundary's_specific_resistance_fOhm_m2": {"r²SCAN": 0.309, "PBEsol": 0.317, "LAK": 0.302}, "added_resistance_fOhm_m2": {"r²SCAN": 0.216, "PBEsol": 0.217, "LAK": 0.207}, "added_as_percent_of_the_clean": {"r²SCAN": 70, "PBEsol": 68, "LAK": 69}, "agreement": "All 3 methods with a value have it raise the resistance, by 68% to 70%.", "in_r²SCAN": {"guest's_neighbours_within_1.25_times_its_shortest_bonds_A": {"Rh": [2.35, 2.51, 2.55, 2.56, 2.62, 2.62, 2.64, 2.69, 2.9, 2.95]}, "widening_over_the_clean_boundary_A": -0.06, "grains'_slide_from_the_start_A": 0.09, "largest_change_in_a_distance_under_3.5_A_from_the_start_A": 0.08, "guest's_Bader_charge_e": 2.07}, "notes_on_the_results": {"doubts": ["In r²SCAN and PBEsol and LAK this cell or the clean one lacks the second, refined self-consistent run, so their difference is less sure.", "In the transmission's longer slab r²SCAN leaves a force of 0.11 eV/Å on a relaxed atom."]}}, {"guests_per_nm2": 6.19, "guests'_spacing_along_their_rows_and_between_those_A": [3.8, 4.3], "doubts": ["Some of these results are doubtful; see the notes after them."], "results": {"r²SCAN": {"specific_resistance_fOhm_m2": 0.764, "conductance_per_fOhm_m2": 0.8413, "perfect_crystal's_ballistic_conductance_per_fOhm_m2": 2.36, "percent_of_channels_reflected": 64.3, "program's_estimate_of_the_k_sum's_error_in_the_conductance_percent": 0.8}, "PBEsol": {"specific_resistance_fOhm_m2": 0.767, "conductance_per_fOhm_m2": 0.8378, "perfect_crystal's_ballistic_conductance_per_fOhm_m2": 2.34, "percent_of_channels_reflected": 64.2, "program's_estimate_of_the_k_sum's_error_in_the_conductance_percent": 0.8}, "LAK": {"specific_resistance_fOhm_m2": 0.755, "conductance_per_fOhm_m2": 0.85, "perfect_crystal's_ballistic_conductance_per_fOhm_m2": 2.37, "percent_of_channels_reflected": 64.2, "program's_estimate_of_the_k_sum's_error_in_the_conductance_percent": 0.8}}, "clean_boundary's_specific_resistance_fOhm_m2": {"r²SCAN": 0.309, "PBEsol": 0.317, "LAK": 0.302}, "added_resistance_fOhm_m2": {"r²SCAN": 0.456, "PBEsol": 0.449, "LAK": 0.453}, "added_as_percent_of_the_clean": {"r²SCAN": 148, "PBEsol": 142, "LAK": 150}, "agreement": "All 3 methods with a value have it raise the resistance, by 142% to 150%.", "in_r²SCAN": {"guest's_neighbours_within_1.25_times_its_shortest_bonds_A": {"Rh": [2.34, 2.48, 2.54, 2.54, 2.62, 2.63, 2.63, 2.63, 2.99, 2.99]}, "widening_over_the_clean_boundary_A": -0.13, "grains'_slide_from_the_start_A": 0.21, "largest_change_in_a_distance_under_3.5_A_from_the_start_A": 0.12, "guest's_Bader_charge_e": 2.08}, "notes_on_the_results": {"doubts": ["In r²SCAN and PBEsol and LAK this cell or the clean one lacks the second, refined self-consistent run, so their difference is less sure.", "In the transmission's longer slab r²SCAN leaves a force of 0.11 eV/Å on a relaxed atom."]}}], "the_boundary": {"about": "In r²SCAN, for the clean boundary in the periodic bicrystal. A bond joins atoms within 3.24 Å. An atom is disturbed if its neighbours lie, as a root mean square, over a tenth of the shortest bond from their places in either grain.", "lattice_constants_A": [3.801, 3.801, 3.801], "energy_J_m2": 1.457, "excess_volume_A3_per_A2": 0.38, "repeat's_area_A2": 16.1, "the_boundary's_plane_is": "no mirror or glide plane", "disturbed_atoms_per_nm2": 31.0, "net_bonds_missing_per_nm2": 18.6, "shortest_distances_A": {"bicrystal": {"Rh–Rh": 2.37}, "bulk": {"Rh–Rh": 2.69}}}, "structure_at_6.19_guests_per_nm2": {"guest's_place_among_the_atoms_between_counted_from_0": 10, "repeat_in_the_plane_A": [[3.8006, 0.0, 0.0], [-1.9003, 4.2492, 0.0]], "lower_crystal": {"fills_the_heights_below_A": 3.123, "vectors_A": [[-3.8006, 0.0, 0.0], [-1.9003, -4.2492, 0.0], [-1.9003, -1.6997, 0.8498]], "atoms_A": [["Rh", 0.949, 3.51, 6.947]]}, "atoms_between_A": [["Rh", 0.949, 1.816, 3.536], ["Rh", 2.849, 0.115, 4.406], ["Rh", -0.952, 2.663, 5.242], ["Rh", 0.949, 0.966, 6.093], ["Rh", 0.949, 3.523, 6.939], ["Rh", 2.849, 1.808, 7.792], ["Rh", 0.949, 0.097, 8.643], ["Rh", 0.949, 2.671, 9.481], ["Rh", 2.849, 0.937, 10.381], ["Rh", -0.952, 3.531, 11.202], ["Al", 0.949, 1.827, 11.816], ["Rh", 0.949, 4.141, 13.066], ["Rh", 0.949, 1.493, 14.136], ["Rh", -0.952, 3.243, 14.779], ["Rh", 2.849, 0.676, 15.69], ["Rh", 0.949, 2.404, 16.582], ["Rh", -0.952, 4.088, 17.382], ["Rh", 2.849, 1.537, 18.252], ["Rh", 0.949, 3.236, 19.11], ["Rh", 0.949, 0.683, 19.94], ["Rh", -0.952, 2.384, 20.801], ["Rh", 0.949, 4.088, 21.644], ["Rh", 0.949, 1.543, 22.496]], "upper_crystal": {"fills_the_heights_above_A": 22.92, "vectors_A": [[3.8006, 0.0, 0.0], [1.9003, 4.2492, 0.0], [1.9003, 1.6997, 0.8498]], "atoms_A": [["Rh", 0.949, 0.689, 19.945]]}}, "run_times": ["r²SCAN relaxation between two leads, in our DFT code, 2 runs (39 atoms): 35 to 139 s each on 16 vCPUs (AMD EPYC).", "r²SCAN relaxation of a bicrystal and its third vector, in our DFT code (150 atoms): 206 s on 32 vCPUs (AMD EPYC).", "r²SCAN relaxation of a bicrystal and its third vector, in our DFT code (150 atoms): 17 s on one H200.", "r²SCAN relaxation between two leads, in our DFT code, 2 runs (78 to 195 atoms): 67 to 982 s each on 32 vCPUs (AMD EPYC, Intel Xeon).", "r²SCAN transmission in our DFT code (295 atoms): 289 s on one H100.", "PBEsol transmission in our DFT code (295 atoms): 251 s on one H100.", "LAK transmission in our DFT code (295 atoms): 366 s on one H100.", "r²SCAN transmission in our DFT code, 2 runs (59 atoms): 372 to 601 s each on 16 vCPUs (AMD EPYC).", "PBEsol transmission in our DFT code, 2 runs (59 atoms): 280 to 495 s each on 16 vCPUs (AMD EPYC).", "LAK transmission in our DFT code, 2 runs (59 atoms): 400 to 1,107 s each on 16 vCPUs (AMD EPYC, Intel Xeon).", "r²SCAN relaxation of a bicrystal and its third vector, in our DFT code, 4 runs (30 to 60 atoms): 33 to 167 s each on 16 vCPUs (AMD EPYC).", "r²SCAN transmission in our DFT code (118 atoms): 668 s on 32 vCPUs (AMD EPYC).", "PBEsol transmission in our DFT code (118 atoms): 2,150 s on 32 vCPUs (Intel Xeon).", "LAK transmission in our DFT code (118 atoms): 3,216 s on 32 vCPUs (Intel Xeon)."]}